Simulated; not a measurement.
{"step": "Rh(CO)4* → Rh(CO)3* + CO*", "covered_by": "O*, 4 in the cell, or 4.0 a nm²", "face": "Rh(111)", "about": "Part of a network of reactions for the thermal atomic layer deposition of Rh on itself. The slab was cut from the crystal at rev-vdW-DF2's lattice (a = 3.811 Å), and is 6.6 Å thick, with its lowest 50% of atoms held. In rev-vdW-DF2's tests of this slab with Cl, CO and an adatom, a finer k-mesh than the energies' moved an energy of adsorption by up to 0.01 eV (0.6%), a wider cell (where the site was the same) by 0.04 eV (2.1%), and more held layers by 0.06 eV (3.0%), where the percentages are of those energies' mean size. The clean slab has no moment in rev-vdW-DF2, but r²SCAN+rVV10 has a magnetic state that is 3 meV an atom lower, which isn't used.", "method": "Plane-wave PAW DFT in our DFT code. rev-vdW-DF2 made the structures and vibrations, from starts that learned potentials proposed, and r²SCAN+rVV10, optB88-vdW and RPBE are single points on those structures. optB88-vdW is close kin to rev-vdW-DF2, so their agreement shows little. RPBE has no dispersion, so it binds large fragments too weakly, to the slab and to each other. A star marks what is adsorbed. Energies are electronic, with no zero-point energy unless they say so. PET-MAD ran with D3 dispersion. The slab is Rh64, with its lowest 32 atoms held, in a cell of 1.01 nm² by 25 Å, with a dipole correction. Its k-mesh is 2×2 shifted for structures and 3×3 shifted for energies, which are extrapolated from a Gaussian smearing of 0.2 eV. Each energy had a search for lower electronic states. rev-vdW-DF2's also tested for a magnet, and the other methods have spin only where it found one. In a bond or a structure the slab's atoms are marked (s) and the layer's (l), and z is from the slab's highest atom under the layer alone. Atoms count as bonded within 1.22 times the sum of their covalent radii plus 0.1 Å, and hollows of different stacking aren't told apart. Wavenumbers are with the slab held still, so by the reduced mass the stretch of a bond to one of its atoms is too low, by up to about half where that atom is much the lighter. The layer is held still too, so the stretch of a heavy atom's bond to one of its light atoms can be several times too low. The layer's copies are spectators, and whatever the equation names is added to them. Every structure has that same count, which stay whole on the slab but are arranged anew, and its energy is taken against the layer alone, as its own search arranged it, which needn't be the lowest way. What is added can squeeze the spectators into the rest of a small cell, which can cost more than on a wide face at this coverage. Only a metal atom that is added, bare or in a complex, may bond to spectators, and not if one of its ligands is their like. Any other bond to one counts as another species, and so as another step. Whether such a layer would form, or last at a process's temperature, isn't tested here. Each reactant and product is at its lowest found, in a cell of its own with the whole layer.", "the_layer_alone_in_rev-vdW-DF2": {"copies_by_their_bonds": {"O to 3 Rh": 4}}, "search": "The learned potential PET-MAD began 18 scans and 40 guesses with the bonds half made, tried tops in 64 further arrangements of the spectators, and refined the lowest. DFT tried 3 of its lowest paths, and a lower one may exist. Moves between sites, of the spectators too, are taken to be faster than the step.", "known_errors": ["Against 15 barriers of small molecules on Ru, Rh, Ir and NiAl, derived from measurements (three are those of functionals that match molecular beams, one of them RPBE), the mean absolute error was 0.41 eV (46% of the mean size) in rev-vdW-DF2, 0.50 (55%) in r²SCAN+rVV10, 0.35 (39%) in optB88-vdW and 0.16 (18%) in RPBE. On average rev-vdW-DF2 put the 7 from the gas 0.56 eV (77%) too low, the 5 splittings on the surface 0.29 eV (31%) too low and the 3 recombinations 0.28 eV (22%) too high. In rev-vdW-DF2, 29 differences between them of over 0.2 eV (0.87 on average) were 58% off, and 86% had the right sign. So rev-vdW-DF2 missed our pass mark (0.2 eV and 25%, with differences under 50% off and 85% right in sign). RPBE met it. Trends between faces are barely tested. No measured case had a halogen, a precursor or a large ligand, or was on Mo or a silicide.", "In all 26 whole reactions that were checked against tabulated enthalpies (of metal halides, carbonyls and RuO₄), all four methods put the way from the gaseous precursor to the film too far uphill, by a mean 1.6 to 1.9 eV a molecule (47% to 57% of the mean size). Their spread doesn't show this error, and how it's shared among the steps is unknown.", "That check is of clean faces. Among spectators only two values were checked, water's binding among O on Ru and CO's barrier to burning among O on Rh (with 0.44 of a layer, against the measured 0.5), and the mean absolute error was 0.18 eV (20% of the mean size) in rev-vdW-DF2, 0.33 (37%) in r²SCAN+rVV10, 0.18 (21%) in optB88-vdW and 0.27 (30%) in RPBE. These are too few for a pass.", "A lower arrangement may exist. A fragment that is no step's reactant has seldom had such a start.", "Of 161 random states and tops on covered faces, a search twice as long from another seed found one lower by over 0.1 eV for 29 (18%), by 1.12 eV at most, and only a higher one for 25. It found one for 1 of the 2 that had none.", "In 14 random cases with no spin in the narrower cells, VASP's r²SCAN+rVV10 gave the saddles' heights over their two ends within 0.008 eV of this program's on average (1.0% of their mean size), and 0.04 eV at worst."], "outcome": "The top is a saddle that was converged on DFT's forces, with a negative curvature along its mode. DFT relaxations from its two sides gave the structures before and after it. Those could stop at 0.05 eV/Å, so either may be a shelf and no true minimum.", "top_above_the_reactants_eV": {"covered": {"rev-vdW-DF2": 0.15, "r²SCAN+rVV10": 0.17, "optB88-vdW": 0.1, "RPBE": 0.08, "range": "0.09 eV, 72% of their mean size (0.07 eV without RPBE)"}}, "top_above_the_products_eV": {"covered": {"rev-vdW-DF2": 0.61, "r²SCAN+rVV10": 0.74, "optB88-vdW": 0.54, "RPBE": 0.43, "range": "0.31 eV, 53% of their mean size (0.20 eV without RPBE)"}}, "reaction_energy_eV": {"covered": {"rev-vdW-DF2": -0.46, "r²SCAN+rVV10": -0.57, "optB88-vdW": -0.43, "RPBE": -0.35, "range": "0.22 eV, 49% of their mean size (0.14 eV without RPBE)", "signs": "agree"}}, "rates": {"about": "By transition-state theory, at kT/h over the highest in free energy of the top and the two sides, with no tunnelling, diffusion or count of equivalent paths. Where two fragments meet, a constant is per site, and is to be multiplied by both coverages. The adsorbate's atoms vibrate harmonically on a rigid slab, with imaginary modes and those under 50 cm⁻¹ raised to that, which understates the entropy of what is loosely bound. They leave out the layer's own vibrations and the entropy of its arrangements.", "°C": [200, 300, 400], "forward": {"rev-vdW-DF2_zero_point_change_to_the_top_eV": -0.01, "rev-vdW-DF2_prefactor_over_the_top_at_300_°C_per_s": "5.5e+12", "log10_rate_constant_per_s": {"rev-vdW-DF2": [11.2, 11.5, 11.7], "r²SCAN+rVV10": [11.0, 11.3, 11.6], "optB88-vdW": [11.7, 11.9, 12.0], "RPBE": [11.9, 12.1, 12.2], "range": [0.9, 0.8, 0.6], "range_without_RPBE": [0.7, 0.6, 0.4]}}, "backward": {"rev-vdW-DF2_zero_point_change_to_the_top_eV": 0.0, "rev-vdW-DF2_prefactor_over_the_top_at_300_°C_per_s": "7.5e+12", "log10_rate_constant_per_s": {"rev-vdW-DF2": [6.4, 7.5, 8.3], "r²SCAN+rVV10": [5.0, 6.4, 7.4], "optB88-vdW": [7.2, 8.2, 8.9], "RPBE": [8.3, 9.1, 9.7], "range": [3.3, 2.7, 2.3], "range_without_RPBE": [2.2, 1.8, 1.5]}}}, "in_rev-vdW-DF2": {"apart": {"Rh(CO)4*": "Rh to 3 Rh; C to 3 Rh; C to 1 Rh (×2)", "Rh(CO)3*": "Rh to 3 Rh; C to 1 Rh (×2); C to 3 Rh", "CO*": "C to 1 Rh"}, "along_the_path": {"before": {"eV_against_the_top_on_the_structures_mesh": -0.15, "parting_Rh1–O3_Å": 2.32, "bonded": "Rh to 3 Rh; C to 3 Rh; C to 1 Rh (×2)"}, "top": {"eV_against_the_top_on_the_structures_mesh": 0.0, "parting_Rh1–O3_Å": 2.87, "bonded": "Rh to 3 Rh; C to 2 Rh; C to 1 Rh (×2)"}, "after": {"eV_against_the_top_on_the_structures_mesh": -0.2, "parting_Rh1–O3_Å": 4.33, "bonded": "Rh to 3 Rh; C to 2 Rh; C to 1 Rh (×2)"}}, "at_the_top": {"bonds_to_the_slab_Å": {"Rh1–Rh(s)": [2.65, 2.76, 2.8], "C2–Rh(s)": [1.96, 2.05], "C6–Rh(s)": [2.0], "C8–Rh(s)": [2.02]}, "own_bonds_Å": {"C2–O3": 1.18, "Rh1–C4": 1.92, "C4–O5": 1.15, "Rh1–C6": 2.01, "C6–O7": 1.17, "Rh1–C8": 1.96, "C8–O9": 1.18}, "bader_charge_e": -0.27, "bader_charges_e": {"Rh1": 0.44, "C2": 0.79, "O3": -1.07, "C4": 1.01, "O5": -1.07, "C6": 0.89, "O7": -1.06, "C8": 0.86, "O9": -1.06}, "work_function_eV": {"the_layer_alone": 5.92, "with_it": 6.21}, "wavenumbers_cm-1": "72i 45 54 64 75 82 97 140 180 227 236 287 333 347 363 389 394 413 414 441 443 464 538 1759 1817 1840 2042", "to_the_nearest_spectators_Å": ["O9–O(l) 2.82", "C6–O(l) 3.08", "C2–O(l) 3.11"], "structure_Å": "Rh1 0.00 0.00 2.26; C2 1.15 -2.75 1.50; O3 1.14 -2.60 2.67; C4 0.25 -0.04 4.16; O5 0.37 -0.04 5.30; C6 -1.84 -0.80 2.10; O7 -2.62 -1.17 2.89; C8 -0.62 1.85 2.06; O9 -1.03 2.66 2.80; Rh(s) -1.67 -0.68 0.11; Rh(s) 1.00 -0.69 -0.09; Rh(s) -0.34 1.64 0.06; Rh(s) -0.31 -3.04 0.09; Rh(s) 2.36 -3.00 -0.03; O(l) -0.35 4.82 1.13; O(l) -4.30 0.84 1.24; O(l) -1.76 -3.83 1.28"}}, "notes": ["On the clean face's lowest proposed path DFT found no saddle, as it only falls towards the products, so there is no top to compare."], "notes_on_the_results": {"doubts": ["Rh(CO)4* has a ligand that touches its Rh only by another atom than the usual C, which is 2.69 Å away.", "Rh(CO)4* on the clean face has a ligand that touches its Rh only by another atom than the usual C, which is 2.77 Å away.", "Rh(CO)3* has a ligand that touches its Rh only by another atom than the usual C, which is 2.62 Å away.", "Rh(CO)3* on the clean face has a ligand that touches its Rh only by another atom than the usual C, which is 2.65 Å away."]}, "run_times": ["a search for a fragment's layers with the learned potential PET-MAD (84 atoms): 712 s on 16 vCPUs (AMD EPYC).", "anneals by molecular dynamics, and relaxations with a learned potential, and not DFT (68 atoms): 103 s on one shared H100.", "relaxations with a learned potential, and not DFT (68 atoms): 1 s on one shared H100.", "rev-vdW-DF2 relaxation of a slab in our DFT code, 5 runs (68 atoms): 27 to 63 s each on 16 vCPUs (AMD EPYC, Intel Xeon).", "rev-vdW-DF2 single point on a slab in our DFT code, with a search for lower electronic states, 4 runs (68 to 77 atoms): 29 to 533 s each on 16 vCPUs (AMD EPYC).", "a search for a fragment's poses with the learned potential PET-MAD (73 atoms): 843 s on 16 vCPUs (AMD EPYC).", "a search for a step's saddles with the learned potential PET-MAD, 2 runs (73 to 77 atoms): 1,020 to 1,297 s each on 16 vCPUs (AMD EPYC).", "a search for a fragment's poses among spectators with the learned potential PET-MAD (77 atoms): 341 s on 16 vCPUs (AMD EPYC).", "rev-vdW-DF2 search for a saddle and its ends in our DFT code, with the learned potential PET-MAD choosing the steps, 3 runs (77 atoms): 424 to 1,141 s each on 16 vCPUs (AMD EPYC).", "r²SCAN+rVV10 single point on a slab in our DFT code, with a search for lower electronic states, 2 runs (68 to 77 atoms): 210 to 311 s each on 16 vCPUs (AMD EPYC, Intel Xeon).", "optB88-vdW single point on a slab in our DFT code, with a search for lower electronic states, 2 runs (68 to 77 atoms): 63 to 75 s each on 16 vCPUs (AMD EPYC).", "RPBE single point on a slab in our DFT code, with a search for lower electronic states, 2 runs (68 to 77 atoms): 45 to 51 s each on 16 vCPUs (AMD EPYC).", "rev-vdW-DF2 force constants of an adsorbate by finite differences in our DFT code, 2 runs (77 atoms): 576 to 743 s each on 16 vCPUs (AMD EPYC)."]}